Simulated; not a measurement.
{"formula": "CaIrZnGa", "space_group": "Amm2", "property": "plasma frequency and Fermi velocity", "method": {"name": "r²SCAN", "program": "The DFT code and BoltzTraP2 26.3.1", "known_error": "In our tests on 28 metals, its plasma frequencies missed the measured ones by 13% in the median and were mostly too high, most of all in the magnets Fe and FeSn, at 1.7 and 2.6 times the measured."}, "notes": ["BoltzTraP2 interpolated the bands from 630 irreducible k-points. The sums over the Fermi surface are at 300 K, without spin–orbit coupling. The plasma frequency is Drude's, unscreened. All electrons are taken to have one mean free path λ, which isn't calculated. Correlations that make electrons heavier are left out."], "structure": {"cell": {"a": 7.099, "b": 4.114, "c": 10.459}, "sites": [["Ca", "2a", 0, 0, 0], ["Ca", "2b", 0.5, 0, 0.1274], ["Ir", "2a", 0, 0, 0.2755], ["Ir", "2b", 0.5, 0, 0.8449], ["Zn", "4c", 0.3087, 0, 0.4118], ["Ga", "4c", 0.1959, 0, 0.7228]], "relaxed_in": "r²SCAN", "starting_structure": "a calculated one from the Open Quantum Materials Database"}, "values": {"plasma_frequency_eV": 3.8, "rms_fermi_velocity_1e5_m_per_s": 5.45, "resistivity_times_mean_free_path_1e-16_ohm_m2": 20.7, "lowest_plasma_frequency_eV": 1.81, "highest_plasma_frequency_eV": 4.64, "resistivity_times_mean_free_path_along_best_axis_1e-16_ohm_m2": 13.4, "resistivity_times_mean_free_path_along_worst_axis_1e-16_ohm_m2": 70.2}, "ground_state": {"method": "r²SCAN", "program": "dft", "energy_above_hull_meV_per_atom": 47, "magnetic_order": "none"}, "notes_on_the_results": {"notes": ["The plasma frequency is 4.64 eV along b, 4.29 along a and 1.81 along c, with a root mean square of 3.80. On their own k-mesh, these sums have 0.36 states per eV and atom at the Fermi level.", "The resistivity times λ is 13.4 × 10⁻¹⁶ Ω m² along b, 18.0 along a and 70.2 along c, with a harmonic mean of 20.7."]}, "run_times": {"this_property": ["r²SCAN single point with band energies (8 atoms, 288 k-points, bands at 102 k-points): 45 s on 4 vCPUs (Intel Xeon).", "r²SCAN single point with band energies, 4 runs (8 atoms, 288 k-points): from 15 s (bands at 630 k-points) to 21 s (bands at 228 k-points) on 16 vCPUs, summing to 73 s.", "BoltzTraP2, band interpolation and Boltzmann transport, 3 runs (8 atoms, 5 bands): from 12 s (102 irreducible k-points) to 15 s (228 irreducible k-points) on 4 vCPUs (AMD EPYC), summing to 41 s.", "Together these used 25 vCPU-minutes."]}}